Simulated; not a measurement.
{"formula": "YCuS2", "space_group": "Pnma", "property": "point defect", "of": {"defect": "Mg on Cu's site"}, "method": {"name": "r²SCAN supercell at one k-point, searched from several starting structures in PBEsol, corrected for its size, and set against HSE06's band edges", "program": "VASP 6.6.1, with our DFT code for the band edges and the permittivity, and pydefect 0.10.1 for the correction", "known_error": "Twenty donors' levels were 0.15 eV from measured ones on average, but the seven deeper than 0.1 eV were 0.4 off and the worst 1.4; formation energies were 0.5 eV off for Schottky and Frenkel pairs, nearly all in halides, and a like calculation of neutral oxygen vacancies was 0.8 eV off."}, "notes": ["Charges from +1 to −3 were calculated, in a supercell of 64 atoms whose images lie 10.1 Å apart. There, at one mean-value k-point, away from Γ, VASP relaxed 20 defect structures with PBEsol, and then, with r²SCAN, the best at each charge that the defect held. A relaxation stops, often at its first step in the second functional, once it is predicted to gain under 4 meV more in the first or 8 meV in the second, and that gain is counted. One that runs out of steps may have up to 50 meV left. The size correction (after Kumagai and Oba) uses a static permittivity of 13.3 to 16.0 by axis.", "The remaining notes are on the crystal's structure and ground state.", "r²SCAN puts Cu's and Ag's filled d levels too high, so such a compound's gap is typically 0.6 to 1.1 eV too narrow, and can close."], "caution": "Some of these results are doubtful; see the notes after them.", "values": {"host_band_gap_eV": 2.67, "stable_charges": [1, 0], "further_charges_may_be_stable": true, "transition_levels": [{"charges": "+1/0", "above_valence_band_eV": null, "below_conduction_band_eV": null}], "formation_energy_with_fermi_level_at_valence_band_top_eV": {"+1": -0.25, "0": null}, "formation_energy_with_fermi_level_in_mid_gap_eV": 1.08, "growth_for_these_energies": {"favours_the_defect": "most", "chemical_potentials_from_elements_at_0_K_eV": {"Mg": -2.57, "Cu": 0.0}, "in_equilibrium_with": ["elemental Cu", "solid Y₂S₃ (structure by analogy)", "solid MgS from the Materials Project"]}}, "structure": {"cell": {"a": 13.454, "b": 3.946, "c": 6.245}, "sites": [["Y", "4c", 0.1345, 0.25, 0.0023], ["Cu", "4c", 0.4565, 0.25, 0.1218], ["S", "4c", 0.2979, 0.25, 0.2562], ["S", "4c", 0.4612, 0.25, 0.7461]], "relaxed_in": "r²SCAN", "starting_structure": "a measured one from the Crystallography Open Database"}, "ground_state": {"method": "r²SCAN", "program": "our DFT code", "energy_above_hull_meV_per_atom": 0, "magnetic_order": "none"}, "notes_on_the_results": {"notes": ["Aligned by the mean electrostatic potential, HSE06's valence-band top lies 0.65 eV below r²SCAN's, and its conduction-band bottom 0.10 eV above r²SCAN's, whose gap is 1.92 eV with the supercell's settings. Unless it is said below, a deep level stays put while those edges move, so its depth changes by that edge's shift.", "The level (+1/0) isn't settled: at a charge of 0, the search for a trapped electron found only one that has at most a quarter of its orbital on any one atom, and whose depth this method can't give. It isn't known whether the defect can turn negative.", "At a charge of +1, it has 4 S at 2.34 to 2.47 Å and 2 Cu at 2.90 Å, where Cu had 4 S at 2.29 to 2.41 Å and 2 Cu at 2.75 Å.", "At a charge of −1 the extra electrons spread widely from each of the search's usual starting structures that settled in PBEsol, whose conduction band lies too low. A DX centre isn't ruled out.", "These further numbers aren't settled. A state at a charge of 0 isn't counted, since a carrier might trap itself more deeply. If it is counted, then by r²SCAN's own states, at +1, 0, −1, −2 and −3, (+1/0) lies 0.14 eV inside the conduction band. A carrier in a wide orbital is counted from its band edge there, and moves with it from r²SCAN to HSE06. The energy of an electron in a wide orbital depends on the cell. At its one k-point, the perfect crystal's lowest empty level lies 0.43 eV above the conduction-band bottom. At a charge of 0 the search for a trapped electron found one that is bound by 0.07 eV, but only 15% of it lies on its leading atom. The distortion that traps the electron costs 0.30 eV, so that its light would peak at 2.30 eV.", "These numbers aren't settled, and are only for information. With the Fermi level at the valence-band top, the formation energy came out at 2.36 eV or less at a charge of 0. A bound isn't a run's energy, but that of the next charge with a weakly bound carrier added.", "With the Fermi level at the valence-band top, the formation energy is 5.46 eV at a charge of −1, 8.60 eV at −2 and 11.88 eV at −3. By these runs those charges are never stable, and in a larger cell the defect may not keep them.", "With the Fermi level less than 0.25 eV above the valence-band top its energy is below zero, so it would form until it had pushed the Fermi level back.", "Only the nearest neighbours are listed, so longer bonds may be left out. HSE06 often makes so wide a gap too narrow, by a few tenths of an eV or, in the widest, by over 2 eV, so levels may lie further from one edge or both than is given, and one just inside the true gap may be missed. The edges' error also passes into the formation energies of charged states, and of those with a shallow or localised carrier.", "Another form of this crystal is 1 meV per atom lower, so this one may be unstable to a distortion that this supercell can't hold."]}, "run_times": {"this_property": ["Our DFT code, r²SCAN single point (16 atoms, 30 k-points): 10 s on 4 vCPUs (AMD EPYC).", "Our DFT code, HSE06 single point with band energies (16 atoms, 30 k-points, bands at 4 k-points): 1.8 min on 16 vCPUs (AMD EPYC).", "Our DFT code, r²SCAN single point with band energies (16 atoms, 64 k-points, bands at 4 k-points): 16 s on 4 vCPUs (AMD EPYC).", "Our DFT code, r²SCAN DFPT Γ-point phonons, permittivity and Born charges with their ground state (16 atoms, 48 k-points, further k-points of its own for the field's response): 88 s on 16 vCPUs (AMD EPYC).", "pydefect, finite-size charge corrections, 28 runs: 2 to 3 s each on 4 vCPUs, summing to 71 s.", "Its runs, timed or not, include those on the perfect crystal, and any on an element, but not those behind its hull of competing phases."]}}